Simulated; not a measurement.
{"formula": "ZrCu2Zn20", "space_group": "Fd-3m", "property": "orbital make-up of the electronic states", "method": {"name": "r²SCAN, with Löwdin's projections of the states", "program": "our DFT code", "known_error": "In our tests on 61 crystals, our DFT code and VASP agreed within 0.05 eV on a centre and 1 point on a share nine times in ten, but another choice of orbitals often changes a share by 10 to 60% of itself, and typically moves a centre by 0.1 eV, or by 0.3 for an early metal's d and 0.7 for a metal's p."}, "notes": ["Our DFT code projects the states on free atoms' orbitals, made orthogonal by Löwdin's method, and our own script averages over energy, so counts and shares are approximate.", "A shell's centre is the mean energy of the middle 80% of its filled states, over all its element's atoms, and its marks are the means around their 10% and 90% points. Its count includes its share of the bonds, so a formally empty shell has one too.", "In our tests against measurement (in arXiv:1505.05245 and arXiv:2007.11150), r²SCAN put the d states of Zn and Cd 1.6 to 3.2 eV too high.", "Energies are from the Fermi level, and states are counted down to −12 eV, or −17 for Zr 4d and Zn 3d. A shell may have gaps between its marks, so its centre is a mean and needn't be a level. Weight in a distant band can pull a mark far out, and the centre too.", "Densities of states are of both spins, and are converged to about 5%, except beside narrow peaks and in dips. Those at the Fermi level are averaged over about 0.1 eV, so beside a steep edge they take in its tail."], "caution": "Some of these results are doubtful; see the notes after them.", "values": {"filled_shells": {"Zr 4d": {"electrons_per_atom": 4.1, "centre_eV": -1.87, "lower_mark_eV": -5.8, "upper_mark_eV": -0.3}, "Cu 3d": {"electrons_per_atom": 9.8, "centre_eV": -3.97, "lower_mark_eV": -5.1, "upper_mark_eV": -3.3}, "Zn 3d": {"electrons_per_atom": 10.0, "centre_eV": -7.82, "lower_mark_eV": -8.5, "upper_mark_eV": -7.2}}, "states_at_the_fermi_level_per_eV_per_atom": 0.3, "mean_states_per_eV_per_atom_in_ranges_from_the_fermi_level": {"−1.5 to 0 eV": 0.28, "−0.3 to 0 eV": 0.31, "0 to 0.3 eV": 0.25, "0 to 1.5 eV": 0.19}, "shares_at_the_fermi_level_percent": {"Zr 4d": 21, "Cu 3d": 3, "Zn 3d": 2, "the rest": 74}, "states_at_the_fermi_level_per_eV_per_atom_of_its_element": {"Zr 4d": 1.48, "Cu 3d": 0.091, "Zn 3d": 0.008}}, "structure": {"origin_choice": 2, "cell": {"a": 13.791}, "sites": [["Zr", "8a", 0.125, 0.125, 0.125], ["Cu", "16d", 0.5, 0.5, 0.5], ["Zn", "16c", 0, 0, 0], ["Zn", "48f", 0.4874, 0.125, 0.125], ["Zn", "96g", 0.0607, 0.0607, 0.3216]], "relaxed_in": "r²SCAN", "starting_structure": "a calculated one from the Materials Project"}, "ground_state": {"method": "r²SCAN", "program": "our DFT code", "energy_above_hull_meV_per_atom": 0, "magnetic_order": "none"}, "notes_on_the_results": {"notes": ["Within 1.5 eV of the Fermi level the density of states, per eV and atom and averaged over about 0.1 eV, is highest (0.32) at −0.25 eV. Within 1.5 eV of the Fermi level it is lowest (0.13) at +0.75 eV.", "The rest of the states lies in shells that aren't named, such as most elements' outer s, or in no orbital, as between the atoms. At the Fermi level it is so large that the named shells are a poor description. Most metals' empty p shells aren't projected on, so their neighbours' counts and shares take in part of that weight."]}, "run_times": {"this_property": ["Our DFT code, r²SCAN single point with density of states (46 atoms, 5×5×5 k-mesh, 9×9×9 k-mesh for the density of states): 1.8 min on 16 vCPUs (AMD EPYC)."]}}